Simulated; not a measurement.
{"formula": "PdPt2Ga2", "space_group": "R-3m", "property": "relaxed structure and formation energy", "method": {"name": "r²SCAN", "program": "our DFT code", "known_error": "On alloys and other crystals with few anions or none in our tests, it missed measured formation enthalpies by 0.05 eV per atom and volumes by 1.5% on average. Its competing phases and elements may have used any of our builds. Put on one zero, their energies agreed within 0.13 meV per atom in nine of ten, but about one magnetic run in fifty ended in another state."}, "notes": ["A learned potential took the relaxation's first steps, and DFT finished it. No distortion of lower symmetry was looked for, except any that an order of spins or orbitals brings, so the crystal may be unstable against one.", "The values with spin–orbit coupling rest on a further run, with no atom moved. All the others leave it out. In our tests on six compounds, our DFT code and VASP differed by 0.01 eV per atom on average in the coupling's effect on the formation energy.", "The hull is built from a list of measured and predicted phases of these elements, in the same method. Most of those were relaxed by a learned potential and then loosely by DFT, which in a few left the potential's cell as it was.", "In our tests the cohesive energies of 22 transition metals missed by 0.4 eV per atom on average, and a compound carries its elements' errors in proportion.", "The states at the Fermi level are averaged over about 0.1 eV.", "The formation energy is relative to fcc Pd (ferromagnetic in r²SCAN, unlike the real metal; the moments lower that metal by about 10 meV per Pd atom), fcc Pt and α-Ga.", "Our list of phases has no other structure of this formula, so none was compared."], "values": {"formation_energy_eV_per_atom": -0.61, "energy_above_hull_meV_per_atom": 58, "cohesive_energy_eV_per_atom": 4.84, "band_gap_eV": 0.0, "states_at_fermi_level_per_eV_per_atom": 0.2, "unenhanced_sommerfeld_coefficient_mJ_per_K2_per_mol_of_atoms": 0.47, "density_g_per_cm3": 14.15, "volume_Å3_per_atom": 14.93, "magnetic_order": "none", "formation_energy_with_spin_orbit_eV_per_atom": -0.58, "band_gap_with_spin_orbit_eV": 0.0, "states_at_fermi_level_with_spin_orbit_per_eV_per_atom": 0.21, "dimensions_of_bonding": 3, "is_polar": false, "nearest_neighbours_Å": {"Pt–Ga": 2.53, "Pd–Ga": 2.63}, "neighbours": {"Pd": "6 Ga at 2.63 Å and 8 Pt (6 at 2.95 and 2 at 3.17 Å)", "Pt": "4 Ga (3 at 2.53 and 1 at 2.65 Å), 3 Pt at 2.87 Å and 4 Pd (3 at 2.95 and 1 at 3.17 Å)", "Ga": "4 Pt (3 at 2.53 and 1 at 2.65 Å), 3 Pd at 2.63 Å and 1 Ga at 2.86 Å"}, "lowest_mixture_of_other_formulas": [{"formula": "PdPtGa", "space_group": "Pnma", "share_of_atoms": 0.6, "formation_energy_eV_per_atom": -0.641, "structure_is_from": "Alexandria"}, {"formula": "PtGa", "space_group": "P6_3/mmc", "share_of_atoms": 0.4, "formation_energy_eV_per_atom": -0.708, "structure_is_from": "Alexandria"}], "energy_above_that_mixture_meV_per_atom": 58}, "structure": {"cell": {"a": 4.222, "c": 14.505}, "sites": [["Pd", "3a", 0, 0, 0], ["Pt", "6c", 0, 0, 0.2188], ["Ga", "6c", 0, 0, 0.4013]], "relaxed_in": "r²SCAN", "before_relaxation": {"source": "a calculated one from the Alexandria database", "space_group": "R-3m", "cell": {"a": 4.262, "c": 14.655}, "sites": [["Pd", "3a", 0, 0, 0], ["Pt", "6c", 0, 0, 0.2184], ["Ga", "6c", 0, 0, 0.4015]]}}, "notes_on_the_results": {"notes": ["No lower state came from starting with parallel spins."]}, "run_times": {"relaxation_and_ground_state": ["The learned potential PET-MAD, first guess at the structure, which DFT may not use (5 atoms): 10 s on 4 vCPUs (Intel Xeon).", "Our DFT code, r²SCAN single point, 5 runs (5 atoms): from 10 s (500 k-points, light settings) to 19 s (1,372 k-points) on 4 vCPUs (Intel Xeon), summing to 71 s.", "Our DFT code, r²SCAN relaxation (5 atoms, 675 k-points, 6 steps): 21 s on 4 vCPUs (Intel Xeon).", "Our DFT code, r²SCAN relaxation (5 atoms, 1,372 k-points, 4 steps): 5 s on 16 vCPUs (AMD EPYC).", "Our DFT code, r²SCAN single point with band energies (5 atoms, 675 k-points, bands at 317 k-points): 36 s on 4 vCPUs (Intel Xeon).", "Our DFT code, r²SCAN single point with density of states (5 atoms, 245 k-points, 1,960-point k-mesh for the density of states): 20 s on 4 vCPUs (Intel Xeon).", "Our DFT code, r²SCAN+SOC single point with density of states (5 atoms, 245 k-points, 1,960-point k-mesh for the density of states): 8 s on 16 vCPUs (AMD EPYC).", "Together these used 14 vCPU-minutes."]}}